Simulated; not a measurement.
{"formula": "Li4FeZrO6", "space_group": "C2", "property": "refractive index and optical absorption", "method": {"name": "r²SCAN+U by independent particles, moved to HSE06's gap, without excitons, local fields, phonons or spin–orbit coupling", "program": "dft", "known_error": "We have no test on magnets, and in our tests on 54 other crystals with direct gaps over 1.2 eV, it missed the refractive index measured below the gap by 3% on average."}, "notes": ["HSE06 can hold up moments and open a false gap in a compound that is really a metal, as many with one d electron or a mixed valence are.", "The onsets share the error of HSE06's gap. In our tests on 44 magnetic insulators of 3d metals, HSE06 missed the measured gap, mostly an edge of absorption, by 0.7 eV on average, and was usually too wide.", "The remaining notes are on the crystal's structure and ground state.", "In our tests on oxides, the gap in r²SCAN with a U missed measured ones by 0.5 eV on average, and was about as often too wide as too narrow.", "r²SCAN+U can choose the wrong magnetic order, or give one to a crystal that really has none."], "caution": "Some of these results are doubtful; see the notes after them.", "values": {"refractive_index_at_long_wavelengths": 2.19, "electronic_permittivity": 4.78, "refractive_index_at_589_nm": 1.63, "refractive_index_at_589_nm_by_polarisation": {"at 39° from c": 0.94, "along b": 1.56, "at 21° from a": 2.4}, "birefringence_at_long_wavelengths": 0.21, "birefringence_at_589_nm": 1.464, "abbe_number": null, "onset_of_direct_absorption_at_1_per_μm_eV": 1.89, "onset_above_band_gap_eV": 0.3, "onset_of_direct_absorption_at_10_per_μm_eV": 1.98, "direct_absorption_at_589_nm_per_μm": 9.4, "efficiency_of_an_ideal_solar_cell_0.5_μm_thick_by_direct_absorption_percent": 11.7}, "structure": {"cell": {"a": 5.126, "b": 9.128, "c": 5.069, "beta": 107.81}, "sites": [["Li", "2a", 0, 0, 0], ["Li", "2a", 0, 0.3097, 0], ["Li", "2a", 0, 0.6241, 0], ["Li", "2b", 0, 0.1473, 0.5], ["Fe", "2b", 0, 0.4788, 0.5], ["Zr", "2b", 0, 0.8075, 0.5], ["O", "4c", 0.2295, 0.4782, 0.2798], ["O", "4c", 0.2311, 0.6447, 0.7403], ["O", "4c", 0.2414, 0.3325, 0.7402]], "relaxed_in": "r²SCAN+U (U = 2.5 eV on Fe)", "starting_structure": "a calculated one from the Open Quantum Materials Database"}, "ground_state": {"method": "r²SCAN+U", "program": "dft", "energy_above_hull_meV_per_atom": 39, "magnetic_order": "antiferromagnetic", "kind_of_order_is_decided_in_this_method": false}, "notes_on_the_results": {"notes": ["Every transition is moved up by 1.12 eV, which makes the least direct gap 1.89 eV, as in HSE06. The band gap in HSE06 is 1.59 eV, and without phonons nothing is absorbed between the two.", "The transition across r²SCAN+U's least direct gap is forbidden or nearly so: its Kane energy 2|p|²/m is under 0.01 eV. No transition at that point up to 3.0 eV higher has a mean Kane energy of 1 eV. But absorption is strong just above that gap, so the transition across the least direct gap doesn't describe the edge.", "The polarisations' onsets lie close together: their spread, from where one reaches 1 per μm to where all do, is 0.03 eV.", "Up to 9 eV, the mean ε₂, smoothed by 0.1 eV, has 5 peaks, of which the lowest in energy and the most prominent are 1.9 at 2.0 eV, 3.2 at 3.1 eV, 4.2 at 5.5 eV and 3.8 at 7.7 eV.", "Light of 589 nm lies above the direct gap, so the index there is the real part of a complex one, which we haven't tested and which can change fast with the wavelength. The mean index doesn't rise from 656 nm to 486, where it is 2.66 and 2.45, so it has no Abbe number.", "The mean indices, the absorption, its onsets and the efficiency are from n and k averaged over the three principal polarisations, whose permittivities are the eigenvalues of the complex tensor. The electronic permittivity is the mean of those eigenvalues in the static limit, and so needn't be the mean index squared. At 589 nm the three polarisations have indices of 0.94, 1.56 and 2.40, and coefficients 4πk/λ of 22, 5.3 and 1.0 per μm. Where the polarisations differ much, a real film or powder can be far from their mean, depending on its grains' size and orientation. Strong transitions at lower photon energies push at least one polarisation's ε₁ near or below zero there. Local fields and those transitions' lifetimes would move and weaken that resonance, so the values at this wavelength are only rough.", "Sunlight (AM1.5G) offers 25.8 mA/cm² above the band gap of 1.59 eV, of which a film 500 nm thick on a mirror, with no reflection at its front, absorbs 10.0 by direct transitions. With only the radiative loss of a perfect absorber with that gap, a film's efficiency would be 11.7%. That is as uncertain as the absorption near the edge.", "The shift exceeds the gap that it corrects, so the strength of the absorption near the edge is uncertain. Where that absorption is strong, the index is uncertain too, even at long wavelengths. In a magnet one shift for all transitions is crude, and those within an ion's own shell, which colour many such crystals, are missing.", "The remaining notes are on the crystal's structure and ground state.", "The magnetic order is undecided, since the lowest states are too close to rank with confidence.", "The gap depends on the order: in r²SCAN+U and on the same k-points, another state, with a net moment of 4.0 μB per formula unit, has a gap that is 0.23 eV narrower."]}, "run_times": {"this_property": ["HSE06 single point with band energies (24 atoms, 36 k-points, bands at 4 k-points, spin-polarised): 42 s on 16 vCPUs (Intel Xeon).", "r²SCAN+U single point with independent-particle optics (24 atoms, 160 k-points, 153 bands, k·p interpolation between the k-points, spin-polarised): 2.4 min on 16 vCPUs (Intel Xeon).", "r²SCAN+U single point with independent-particle optics (24 atoms, 160 k-points, 1 k-point for the optics, 49 empty bands, spin-polarised): 72 s on 16 vCPUs (Intel Xeon).", "Together these used 68 vCPU-minutes."]}}